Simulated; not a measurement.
{"material": "amorphous SiO₂/largely crystalline HfO₂ with an oxide layer of 75% Al and 25% Lu", "family": "dipole layers between amorphous silica and largely crystalline hafnia", "design": {"dopant": "Al", "codopant": "Lu", "share": 25}, "added_cations_1e14_per_cm2": {"Al": 5.44, "Lu": 1.81}, "method": "Learned potentials made this structure. NEP89 quenched the two films, and PET-MAD relaxed them, and then, with every mass set to 25 u, melted the middle of the stack at 5000 K, held it at 3200 K for 4.5 ps, cooled it to 1400 K in 9 ps and then to 100 K, and relaxed it. r²SCAN at 500 eV (PAW, Γ point, dipole correction) then relaxed it for up to 12 steps, towards 0.12 eV/Å. Atoms tagged 0 stayed where the potentials put them, and those tagged 2 moved as one body. The undoped stacks' and crystalline oxides' values were calculated beforehand in the DFT code, with the same PAW files. A threshold shift is the vacuum step of a blank, which is the same stack with a layer of HfO₂, less this stack's.", "check_against_measurements": "This method missed its check: for six elements, differences between mean shifts were 0.32 V off, where 0.25 was allowed and predicting no change gives 0.44. That supports a large change's direction, and not its size. The other quantities are unchecked. Measured with Al alone, in other stacks: +40 mV for each 10¹⁴/cm² (Suarez-Segovia et al., IEEE Electron Device Letters), and +0.12 V for 0.56 nm of its oxide (Zheng et al., IEEE Transactions on Electron Devices, 2022). No measured shift was compared for Lu.", "limits": "There is no silicon channel, gate metal or fixed charge, and the layer was put at the interface by hand. The potentials have no explicit long-range electrostatics. PET-MAD's energies favour large dipoles more than r²SCAN's do, so it probably exaggerates differences between layers. The slab's free faces can set its gap. The melt's height is fixed by an assumed volume for each oxide, which the added thickness mostly repeats.", "note": "This is one small glass. Its step scatters from glass to glass by 0.6 to 1.2 V, depending on the layer, so only the mean of many is a prediction. A state's shares are as the DFT code divides it among the atoms, and another division would give other shares.", "zero_of_the_shifts": "The blank only adds HfO₂ to HfO₂, which should shift nothing, yet its vacuum step lies 0.26 ± 0.05 V from that of the stack with no layer, for an unknown cause. So the zero of these shifts is unsure by about that much, and those from the blank were mostly more negative than the measured ones. This layer's mean shift is negative from the blank and positive from the stack with no layer, so the calculation doesn't show which way it moves a threshold.", "threshold_shift_of_all_cells_V": {"mean": -0.041, "standard_error": 0.077, "cells": 127, "mean_from_the_stack_with_no_layer": 0.223}, "r2SCAN": {"vacuum_step_hafnia_less_silica_eV": -0.518, "slab_gap_eV": 3.905, "highest_filled_state_shares": {"O": 0.96, "Si": 0.01, "Hf": 0.02, "Al": 0.02, "Lu": 0.0}, "lowest_empty_state_shares": {"O": 0.57, "Si": 0.27, "Hf": 0.09, "Al": 0.02, "Lu": 0.04}, "threshold_shift_V": -1.109, "largest_force_left_eV_per_angstrom": 0.093, "dopants": {"Al": {"effective_coordination_number": 4.19, "oxygen_bond_angstrom": 1.784, "share_of_its_oxygens_on_Si": 0.41, "share_of_its_oxygens_on_Hf": 0.5}, "Lu": {"effective_coordination_number": 4.1, "oxygen_bond_angstrom": 2.172, "share_of_its_oxygens_on_Si": 0.5, "share_of_its_oxygens_on_Hf": 0.5}}, "Si_O_Si_bridges": 40, "oxygens_on_one_Si": 15, "O_O_bonds": 0}, "structure_from_the_learned_potentials": {"cell_angstrom": [10.5, 10.5, 29.0], "elements": "O O O Si O Si Si Si O O O O O O Si O Si Si O O O O O O Si O Si O O Si Si Si O Si O O O Si Si O O O O O O O O Si O O O Si O Si O O O O O O Si O Si O Si O Si O Si O Si O O O O O O O Hf O O O O O O Hf Hf Hf O Hf O Hf O O Hf O O O O O O O O O O Hf O O Hf O O O O Hf O Hf Hf O O O O Hf O Hf O O Hf O O O Hf Hf O O Hf Hf Hf Hf O Hf Hf O O Hf Al Al O O O O Lu Al Lu O O O O Al Al O O O Al O", "tags": "10100011111111100111100011000101010111110011101110101110000000100111000011211211212212221111122212121121122211221111222221211221111121222221222111111111111111111111", "positions_angstrom": [[5.717, 8.222, 11.737], [4.009, 0.845, 6.05], [9.885, 9.894, 12.584], [4.506, 9.771, 6.165], [3.148, 3.468, 6.517], [2.521, 4.906, 7.113], [3.444, 5.089, 10.055], [8.422, 3.04, 9.345], [4.901, 0.21, 12.758], [8.715, 4.647, 12.584], [9.318, 2.12, 13.482], [7.802, 0.039, 16.058], [1.897, 5.275, 10.627], [7.084, 6.194, 13.885], [6.041, 3.721, 14.634], [4.399, 2.02, 8.41], [7.486, 9.611, 6.356], [5.284, 2.665, 9.646], [6.128, 4.059, 13.026], [5.597, 1.719, 10.901], [7.442, 10.486, 11.727], [7.993, 0.663, 6.215], [10.472, 0.589, 6.599], [8.596, 8.468, 5.942], [5.886, 0.195, 11.369], [6.687, 5.875, 11.182], [9.773, 7.464, 6.498], [3.448, 8.718, 5.453], [9.188, 4.302, 8.627], [4.367, 1.475, 13.717], [3.411, 1.947, 7.112], [7.18, 5.192, 12.568], [0.634, 7.739, 5.608], [9.577, 3.274, 12.318], [2.069, 1.305, 7.77], [1.116, 6.924, 12.7], [1.602, 2.943, 14.791], [8.576, 9.297, 11.91], [1.82, 2.647, 13.213], [6.787, 3.215, 9.224], [2.666, 6.396, 6.405], [0.243, 10.16, 8.995], [9.037, 8.709, 10.412], [4.341, 3.806, 10.348], [0.699, 3.568, 12.383], [9.349, 5.873, 6.425], [5.574, 9.946, 9.974], [1.413, 6.674, 11.22], [1.025, 7.802, 10.187], [8.902, 1.745, 8.493], [3.467, 2.651, 12.994], [9.834, 4.478, 7.138], [4.072, 6.38, 10.796], [7.31, 9.025, 16.048], [9.01, 2.838, 10.85], [1.863, 9.152, 7.294], [10.144, 7.732, 8.074], [6.03, 9.548, 5.583], [9.42, 3.087, 6.333], [0.948, 4.583, 7.287], [9.185, 1.55, 6.893], [3.348, 5.159, 8.471], [5.581, 7.018, 10.712], [7.209, 9.273, 7.919], [2.166, 7.961, 6.179], [5.01, 4.632, 15.499], [10.3, 8.644, 9.42], [7.999, 8.176, 12.855], [1.078, 0.036, 7.655], [4.611, 9.432, 7.762], [5.838, 8.989, 8.717], [5.655, 7.423, 9.105], [3.107, 4.094, 19.608], [8.365, 4.186, 19.646], [1.67, 4.22, 23.494], [5.832, 2.362, 18.056], [6.187, 8.897, 14.856], [4.108, 0.711, 23.544], [2.097, 1.771, 16.284], [0.875, 2.722, 17.665], [1.705, 2.474, 21.537], [5.781, 0.786, 19.966], [1.668, 0.72, 23.491], [6.921, 7.715, 23.495], [0.575, 0.768, 19.884], [5.546, 4.215, 22.021], [0.298, 4.217, 22.019], [8.214, 5.964, 23.119], [0.568, 4.114, 19.91], [7.366, 2.265, 19.355], [2.086, 10.403, 17.131], [2.06, 6.021, 19.399], [0.124, 0.55, 15.34], [4.111, 4.213, 23.545], [5.546, 0.713, 22.022], [9.359, 0.716, 23.547], [6.78, 8.486, 17.498], [1.707, 9.465, 21.536], [10.189, 5.921, 14.979], [9.362, 4.215, 23.544], [0.594, 5.888, 18.021], [0.529, 7.736, 19.852], [9.677, 2.468, 21.729], [3.472, 5.859, 17.978], [8.282, 7.67, 19.501], [8.212, 9.463, 23.12], [9.682, 9.468, 21.731], [4.429, 2.463, 21.731], [6.83, 9.507, 19.351], [3.46, 2.352, 17.658], [6.956, 5.966, 21.535], [9.68, 5.966, 21.725], [1.54, 8.444, 15.031], [4.645, 4.192, 18.223], [5.752, 7.623, 19.89], [9.885, 4.124, 18.282], [8.211, 2.465, 23.121], [4.431, 9.462, 21.728], [6.957, 9.46, 21.538], [6.921, 4.217, 23.491], [1.67, 7.714, 23.488], [4.665, 7.658, 18.078], [1.707, 5.962, 21.532], [9.767, 7.451, 18.248], [8.137, 0.444, 19.157], [4.431, 5.963, 21.728], [0.295, 0.719, 22.021], [4.93, 9.791, 18.181], [3.074, 0.706, 19.539], [8.662, 2.659, 17.639], [1.657, 9.668, 19.259], [1.928, 2.418, 19.46], [9.362, 7.714, 23.541], [5.928, 5.846, 17.879], [0.298, 7.714, 22.016], [5.549, 7.713, 22.021], [2.962, 5.962, 23.117], [2.961, 2.465, 23.12], [4.111, 7.712, 23.545], [7.172, 5.891, 19.435], [2.962, 9.462, 23.119], [6.954, 2.464, 21.538], [6.918, 0.714, 23.491], [8.401, 5.934, 15.492], [0.82, 9.596, 16.141], [4.088, 6.119, 15.07], [5.782, 4.28, 19.89], [7.552, 3.86, 15.289], [2.469, 5.714, 14.854], [0.097, 9.119, 17.666], [8.598, 1.847, 15.724], [4.589, 0.986, 18.578], [3.837, 8.986, 14.725], [2.934, 7.98, 19.169], [4.14, 7.58, 16.186], [4.608, 7.209, 13.756], [3.493, 0.726, 14.894], [10.447, 0.664, 13.526], [1.178, 6.731, 14.477], [1.446, 1.13, 12.852], [5.62, 2.143, 14.55], [8.639, 5.716, 17.55], [6.332, 7.833, 13.394], [8.541, 7.916, 15.878]]}, "structure_after_r2SCAN": {"cell_angstrom": [10.5, 10.5, 29.0], "elements": "O O O Si O Si Si Si O O O O O O Si O Si Si O O O O O O Si O Si O O Si Si Si O Si O O O Si Si O O O O O O O O Si O O O Si O Si O O O O O O Si O Si O Si O Si O Si O Si O O O O O O O Hf O O O O O O Hf Hf Hf O Hf O Hf O O Hf O O O O O O O O O O Hf O O Hf O O O O Hf O Hf Hf O O O O Hf O Hf O O Hf O O O Hf Hf O O Hf Hf Hf Hf O Hf Hf O O Hf Al Al O O O O Lu Al Lu O O O O Al Al O O O Al O", "tags": "10100011111111100111100011000101010111110011101110101110000000100111000011211211212212221111122212121121122211221111222221211221111121222221222111111111111111111111", "positions_angstrom": [[5.772, 8.156, 11.681], [4.009, 0.845, 6.05], [9.905, 9.804, 12.485], [4.506, 9.771, 6.165], [3.148, 3.468, 6.517], [2.521, 4.906, 7.113], [3.443, 5.065, 10.057], [8.408, 3.041, 9.331], [4.872, 0.121, 12.659], [8.754, 4.592, 12.583], [9.338, 2.02, 13.409], [7.808, -0.222, 16.022], [1.896, 5.275, 10.613], [7.024, 6.077, 13.793], [6.016, 3.568, 14.444], [4.399, 2.02, 8.41], [7.486, 9.611, 6.356], [5.286, 2.656, 9.642], [6.197, 3.9, 12.846], [5.652, 1.71, 10.88], [7.45, 10.448, 11.74], [7.993, 0.663, 6.215], [10.472, 0.589, 6.599], [8.596, 8.468, 5.942], [5.908, 0.182, 11.346], [6.76, 5.808, 11.088], [9.773, 7.464, 6.498], [3.448, 8.718, 5.453], [9.188, 4.302, 8.627], [4.334, 1.334, 13.647], [3.411, 1.947, 7.112], [7.208, 5.102, 12.474], [0.634, 7.739, 5.608], [9.595, 3.211, 12.287], [2.069, 1.305, 7.77], [0.69, 6.748, 12.602], [1.57, 2.767, 14.743], [8.553, 9.224, 11.889], [1.827, 2.567, 13.159], [6.778, 3.226, 9.195], [2.666, 6.396, 6.405], [0.243, 10.16, 8.995], [8.976, 8.662, 10.366], [4.299, 3.751, 10.343], [0.712, 3.499, 12.335], [9.349, 5.873, 6.425], [5.585, 9.94, 9.963], [1.23, 6.601, 11.178], [0.995, 7.796, 10.176], [8.902, 1.745, 8.493], [3.473, 2.555, 12.959], [9.834, 4.478, 7.138], [4.141, 6.301, 10.789], [7.274, 8.781, 15.995], [8.994, 2.815, 10.825], [1.863, 9.152, 7.294], [10.144, 7.732, 8.074], [6.03, 9.548, 5.583], [9.42, 3.087, 6.333], [0.948, 4.583, 7.287], [9.185, 1.55, 6.893], [3.348, 5.159, 8.471], [5.625, 6.95, 10.675], [7.209, 9.273, 7.919], [2.166, 7.961, 6.179], [4.937, 4.471, 15.219], [10.276, 8.649, 9.416], [7.985, 8.129, 12.872], [1.078, 0.036, 7.655], [4.611, 9.432, 7.762], [5.838, 8.989, 8.717], [5.655, 7.423, 9.105], [2.994, 3.761, 19.517], [8.262, 3.862, 19.526], [1.565, 3.875, 23.366], [5.706, 2.024, 17.919], [6.113, 8.724, 14.843], [4.004, 0.366, 23.416], [1.967, 1.489, 16.178], [0.746, 2.409, 17.552], [1.6, 2.128, 21.409], [5.652, 0.442, 19.823], [1.564, 0.375, 23.362], [6.817, 7.369, 23.366], [0.482, 0.426, 19.748], [5.442, 3.869, 21.892], [0.194, 3.871, 21.89], [8.11, 5.618, 22.99], [0.456, 3.774, 19.785], [7.24, 1.947, 19.226], [2.034, 10.079, 16.952], [1.94, 5.687, 19.284], [0.104, 0.344, 15.227], [4.007, 3.868, 23.416], [5.441, 0.367, 21.894], [9.255, 0.371, 23.418], [6.737, 8.178, 17.41], [1.602, 9.119, 21.408], [10.157, 5.66, 15.01], [9.258, 3.87, 23.416], [0.474, 5.568, 17.916], [0.432, 7.405, 19.731], [9.573, 2.122, 21.6], [3.348, 5.519, 17.873], [8.194, 7.344, 19.412], [8.108, 9.118, 22.992], [9.578, 9.123, 21.602], [4.325, 2.118, 21.603], [6.729, 9.187, 19.249], [3.33, 2.033, 17.562], [6.852, 5.62, 21.407], [9.576, 5.62, 21.597], [1.447, 8.181, 14.913], [4.516, 3.852, 18.151], [5.652, 7.288, 19.757], [9.769, 3.818, 18.174], [8.107, 2.12, 22.993], [4.327, 9.117, 21.6], [6.853, 9.114, 21.409], [6.816, 3.872, 23.363], [1.566, 7.368, 23.36], [4.549, 7.307, 17.958], [1.603, 5.616, 21.404], [9.667, 7.154, 18.144], [8.032, 0.132, 19.079], [4.327, 5.617, 21.6], [0.191, 0.373, 21.893], [4.809, 9.449, 17.99], [2.974, 0.364, 19.404], [8.533, 2.356, 17.504], [1.578, 9.333, 19.138], [1.81, 2.076, 19.341], [9.258, 7.368, 23.413], [5.805, 5.506, 17.764], [0.194, 7.369, 21.888], [5.445, 7.367, 21.893], [2.858, 5.617, 22.988], [2.857, 2.119, 22.991], [4.007, 7.367, 23.417], [7.069, 5.574, 19.306], [2.858, 9.116, 22.99], [6.85, 2.118, 21.41], [6.814, 0.368, 23.363], [8.34, 5.7, 15.404], [0.709, 9.322, 16.016], [3.996, 5.919, 14.798], [5.696, 3.922, 19.766], [7.492, 3.688, 15.166], [2.414, 5.493, 14.402], [0.032, 8.804, 17.545], [8.457, 1.623, 15.572], [4.474, 0.638, 18.423], [3.777, 8.813, 14.763], [2.836, 7.643, 19.057], [4.006, 7.232, 16.065], [4.548, 7.148, 13.624], [3.467, 0.572, 14.805], [10.469, 0.564, 13.428], [1.059, 6.497, 14.335], [1.448, 1.06, 12.741], [5.639, 1.977, 14.422], [8.516, 5.439, 17.454], [6.296, 7.739, 13.34], [8.493, 7.675, 15.782]]}, "run_times": ["melt and quench of 2 cells with the learned potential PET-MAD, 64 runs (164 atoms): 2,126 to 6,002 s each on 4 vCPUs (AMD EPYC, Intel Xeon).", "r²SCAN relaxation, 128 runs (164 atoms): 113 to 1,000 s each on 16 vCPUs (AMD EPYC, Intel Xeon).", "HSE06 single point, 4 runs (164 atoms): 379 to 558 s each on 16 vCPUs (AMD EPYC)."]}